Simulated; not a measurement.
{"formula": "La2VIr4Si3", "space_group": "P-4m2", "property": "magnetic moments under pressure", "method": {"name": "r²SCAN, from cells of slightly less and more volume with the shape and atoms relaxed, at 0 K", "program": "dft", "known_error": "In our tests of r²SCAN on three strongly magnetic metals, the net moment's fall with pressure was within 12% of the measured one in two of them, but three times too small in YFe₂, and in 29 crystals whose d ln m/d ln V was 1 or more, another meta-GGA found no magnetic order in half, and typically differed by a factor of two in the rest."}, "notes": ["The values leave out spin–orbit coupling.", "The remaining notes are on the crystal's structure and ground state.", "r²SCAN can give a metal moments that are too large, or that the real one lacks, and can choose the wrong order."], "caution": "The crystal's structure or ground state is in some doubt; see the notes after the results.", "values": {"log_moment_slope_with_log_volume": 2.85, "hydrostatic_bulk_modulus_GPa": 171}, "structure": {"cell": {"a": 4.166, "c": 10.227}, "sites": [["La", "2g", 0, 0.5, 0.2486], ["V", "1a", 0, 0, 0], ["Ir", "1c", 0.5, 0.5, 0.5], ["Ir", "1d", 0, 0, 0.5], ["Ir", "2g", 0, 0.5, 0.8676], ["Si", "1b", 0.5, 0.5, 0], ["Si", "2g", 0, 0.5, 0.624]], "relaxed_in": "r²SCAN", "starting_structure": "a guess, made by putting other elements into another crystal's structure, and relaxing or resizing it with learned potentials"}, "ground_state": {"method": "r²SCAN", "program": "dft", "energy_above_hull_meV_per_atom": 12, "magnetic_order": "antiferromagnetic"}, "notes_on_the_results": {"notes": ["With 2% less and more volume (steps of 0.02 in ln V), and the shape and atoms relaxed, in the same magnetic order, the pressure changes by +3.59 and −3.26 GPa, which is a bulk modulus of 171 GPa. Each 1% of volume changes a by 0.30% and c by 0.40%.", "The integral of the spin density's size, which is 0.18 μB per atom, changes by −5.81% when squeezed and by +5.60% when stretched, so d ln m/d ln V is 2.85.", "The remaining notes are on the crystal's structure and ground state.", "In its magnetic order, a distortion shifts atoms by up to 0.02 Å, which is averaged out in the structure that is given."]}, "run_times": {"this_property": ["r²SCAN relaxation in a fixed cell, 6 runs (40 atoms, 126 k-points, spin-polarised): from 4.2 min (3 steps) to 11 min (4 steps) on 16 vCPUs, summing to 39 min."]}}